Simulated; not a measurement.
{"series": "Guests making the same hops into vacancies of amorphous W₃₆Si₁₄N₅₀, in which only the guest changes", "guest": "Re", "host": "amorphous W₃₆Si₁₄N₅₀", "what": "One Re atom on a site of W, hopping into a vacancy of that site's element beside it. A real glass needn't diffuse by vacancies, which can close up, above all when it's warm.", "method": "Plane-wave PAW DFT in our DFT code, in neutral cells at the host's own lattice, with a Gaussian smearing of 0.1 eV and no vibrational terms. r²SCAN relaxed the atoms to about 0.025 eV/Å, and ran climbing-image elastic bands to 0.06, at the one k-point (¼, ¼, ¼) and without the program's default test that a top has only one unstable direction. Its energies are single points with a search for lower electronic states, on a shifted 2×2×2 mesh, with a smooth cutoff centred on 510 eV, and are extrapolated to no smearing. PBEsol and RPBE have the same structures, scaled to the host's volume in that functional, with no relaxation or search of their own, so a very low barrier can come out negative. They start from r²SCAN's state, or for a foreign guest from V to Ni afresh, with a moment on it.", "search": "The learned potential PET-MAD-S 1.6 tried 24 random vacancies, each with up to three of its nearest like atoms. 24 stayed open at both ends of a hop with a barrier, and each took its easiest such hop. r²SCAN ran 12 of them for the host's own atom, and these are among those that it confirmed. So they aren't a fair sample of all its sites, and probably favour that atom over a guest. A guest starts from that atom's band. The potential also relaxed three bowed paths for it, and r²SCAN ran the lowest that went another way, if that was about as low. Other neighbours' hops, and the vacancy's way back round the guest, weren't tried.", "definitions": "The substitution energy is that of exchanging a host atom for the guest, with both elements as reservoirs. It and the binding count from any lower state to which the host relaxed once its atom was put back (host_settled_by_eV). A vacancy's formation energy is against its own element too. The binding is positive where the guest makes the vacancy cheaper to form. The barrier is the path's top over its start. The activation over the host's own atom is the guest's barrier, less that atom's on the same hop and less the binding. An element's reference is its crystal, relaxed in each functional: hexagonal close-packed Re; body-centred cubic W. A rate is (kT/h) exp(−barrier/kT), with that prefactor assumed, for a guest that is already at the start. It ignores the hop back, and so is no rate of diffusion. Neighbours lie within 0.45 Å of the sum of the two covalent radii. Charges and volumes are Bader's, and are null where the program warned of unstable basins at or beside the guest, and for Be, whose charges proved erratic. Moments are Hirshfeld's, and in a host that is otherwise no magnet a small one on the cell alone may be an artefact. atoms_near lists those within 3.6 Å of the guest, by their x, y and z from it in Å. band is at the one k-point, and gives each image's distance of the guest from its start in Å, and its energy in eV. Of the other bands, an unfinished one was usually stopped as too high, so its top is no saddle, and one to no well ends under 0.05 eV below its top. band's_warnings are the program's own codes. estimated_change_at_a_relaxed_volume_eV comes from the pressures and the bulk modulus, and isn't included in any value.", "lab_check": "This sort of host hasn't been checked. In metallic glasses, changes between guests in the main method's mean activation over the host's own atom missed those in measured activation energies of diffusion by 105% of their size.", "known_errors": "Sites differ, and one guest's barriers in one host scatter by a median 60% of their mean. A missed path leaves a barrier too high. Twice as many bowed paths from another seed moved 48 barriers by a mean of 0.000 eV (0.0% of their mean size). Going from the one k-point to the mesh moved 1309 barriers of voids and vacancies by a mean of 0.05 eV (5% of their mean size), and a 3×3×3 mesh then moved 16 voids' barriers by a mean of 0.02 eV (1% of their mean size). VASP's r²SCAN, on the same structures, differed from 23 barriers by a mean of 0.005 eV (0.5% of their mean size). The test of a top's order left 13 voids' barriers unchanged, 12 of them in metallic glasses. Three more, in trial cells of nitrides, gave no comparison, as the repeat found a lower start. No larger cell was tried.", "the_host": {"cells": "3 periodic cells with no surface, chosen from four or five for a low energy and no strong Bragg peak, though so small a cell can be partly ordered or demixed. Learned potentials quenched them from the melt (NEP89, under 1 GPa, at about 100 K/ps; PET-MAD-S 1.6 at about 200 K/ps), with springs to keep hot anions from pairing. The learned PET-MAD-S 1.6 annealed each briefly and kept whichever of 410 or more local disturbances, swaps of unlike atoms among them, lowered it, and r²SCAN relaxed it to about zero stress. Such a glass can still settle further, and a deposited film can be more porous, less pure or crystalline.", "atoms_in_a_cell": {"N": 56, "Si": 16, "W": 40}, "in_r²SCAN_without_spin": {"density_g_cm3": 10.64, "one_cell's_rough_bulk_modulus_GPa": 210, "states_at_the_Fermi_level_per_eV_and_atom": 0.23}}, "over_the_hops": {"on_W_sites": {"substitution_energy_eV": {"count": 4, "mean": {"r²SCAN": 0.25, "PBEsol": 0.32, "RPBE": 0.28}, "r²SCAN's_range": [-0.28, 0.92], "r²SCAN's_standard_error": 0.26, "methods'_agreement_beyond_0.05_eV": {"on_each_member's_sign": {"agree": 3, "disagree": 0, "too_close_to_tell": 1}, "on_each_pair's_order": {"agree": 6, "disagree": 0}}}, "barrier_eV": {"count": 4, "mean": {"PBEsol": 1.5, "RPBE": 1.43}, "r²SCAN's_range": [0.29], "r²SCAN's_standard_error": 0.46, "methods'_agreement_beyond_0.05_eV": {"on_each_member's_sign": {"agree": 4, "disagree": 0}, "on_each_pair's_order": {"agree": 5, "disagree": 0, "too_close_to_tell": 1}}}, "activation_over_the_host's_own_atom_eV": {"count": 3, "mean": {"r²SCAN": 0.41, "PBEsol": 0.41, "RPBE": 0.41}, "r²SCAN's_range": [-0.45, 1.33], "r²SCAN's_standard_error": 0.51, "methods'_agreement_beyond_0.05_eV": {"on_each_member's_sign": {"agree": 3, "disagree": 0}, "on_each_pair's_order": {"agree": 3, "disagree": 0}}}}}, "hops": [{"hop": 1, "cell": 1, "between_sites_of": "W", "barrier_eV": {"r²SCAN": 0.29, "PBEsol": 0.3, "RPBE": 0.3}, "end_over_start_eV": {"r²SCAN": -0.68, "PBEsol": -0.73, "RPBE": -0.46}, "substitution_energy_eV": {"r²SCAN": -0.28, "PBEsol": -0.14, "RPBE": -0.19}, "activation_over_the_host's_own_atom_eV": {"r²SCAN": 0.36, "PBEsol": 0.24, "RPBE": 0.35}, "log10_of_the_hop's_rate_per_s": {"100 °C": {"r²SCAN": 8.9, "PBEsol": 8.8, "RPBE": 8.9, "spread": 0.1}, "400 °C": {"r²SCAN": 10.9, "PBEsol": 10.9, "RPBE": 10.9, "spread": 0.0}}, "in_r²SCAN": {"with_no_vacancy": {"distance_from_the_site_Å": 0.2, "neighbours": {"N": {"count": 2, "shortest_Å": 2.19, "mean_Å": 2.27}, "Si": {"count": 3, "shortest_Å": 2.5, "mean_Å": 2.58}, "W": {"count": 4, "shortest_Å": 2.44, "mean_Å": 2.73}}, "charge_e": 0.01, "volume_Å³": 17.9, "moment_μB": 0.0}, "at_the_start": {"neighbours": {"N": {"count": 1, "shortest_Å": 1.97, "mean_Å": 1.97}, "Si": {"count": 3, "shortest_Å": 2.44, "mean_Å": 2.58}, "W": {"count": 4, "shortest_Å": 2.66, "mean_Å": 2.89}}, "charge_e": 0.21, "volume_Å³": 19.6, "moment_μB": 0.0, "cell's_moment_μB": 0.4}, "at_the_top": {"neighbours": {"N": {"count": 2, "shortest_Å": 2.4, "mean_Å": 2.45}, "Si": {"count": 3, "shortest_Å": 2.41, "mean_Å": 2.57}, "W": {"count": 4, "shortest_Å": 2.61, "mean_Å": 2.87}}, "charge_e": 0.05, "volume_Å³": 20.2, "moment_μB": 0.0, "cell's_moment_μB": 0.4, "atoms_near": "N -0.88 -2.05 0.88; Si 0.59 -0.83 -2.18; N 0.89 1.84 -1.45; Si 0.38 1.68 1.91; W 2.29 -1.25 -0.15; Si 2.31 1.30 -0.57; W -2.57 -0.92 0.84; W 0.46 -2.93 -0.34; W -1.67 0.24 -2.50; N -2.48 -1.55 -1.32; N 2.59 -1.33 1.74; N 0.43 3.18 1.19; N 1.57 1.02 3.07"}, "moving_most_across_the_top": "the guest", "at_the_end": {"neighbours": {"N": {"count": 4, "shortest_Å": 2.03, "mean_Å": 2.15}, "Si": {"count": 1, "shortest_Å": 2.45, "mean_Å": 2.45}, "W": {"count": 5, "shortest_Å": 3.09, "mean_Å": 3.2}}, "charge_e": 0.96, "volume_Å³": 17.7, "moment_μB": 0.0}, "jump_Å": 2.04, "neighbours_left_behind": 5, "other_atoms_that_moved_over_1_Å": [], "band": [[0.0, 0.0], [0.2, 0.23], [0.7, 0.15], [1.0, -0.36], [1.1, -0.04], [1.2, -0.39], [1.4, -0.54], [1.7, -0.6], [2.0, -0.74]], "moved_with_spin": false, "rise_in_the_cell's_pressure_from_start_to_top_GPa": 0.25, "estimated_change_at_a_relaxed_volume_eV": {"barrier": -0.01}}}, {"hop": 2, "cell": 1, "between_sites_of": "W", "barrier_eV": {"r²SCAN": 1.14, "PBEsol": 1.23, "RPBE": 1.02}, "end_over_start_eV": {"r²SCAN": -0.52, "PBEsol": -0.34, "RPBE": -0.32}, "substitution_energy_eV": {"r²SCAN": 0.92, "PBEsol": 0.9, "RPBE": 0.87}, "activation_over_the_host's_own_atom_eV": {"r²SCAN": -0.45, "PBEsol": -0.33, "RPBE": -0.42}, "log10_of_the_hop's_rate_per_s": {"100 °C": {"r²SCAN": -2.6, "PBEsol": -3.8, "RPBE": -0.9, "spread": 2.9}, "400 °C": {"r²SCAN": 4.6, "PBEsol": 3.9, "RPBE": 5.5, "spread": 1.6}}, "in_r²SCAN": {"with_no_vacancy": {"distance_from_the_site_Å": 0.0, "neighbours": {"N": {"count": 4, "shortest_Å": 1.95, "mean_Å": 2.03}, "Si": {"count": 1, "shortest_Å": 2.86, "mean_Å": 2.86}, "W": {"count": 6, "shortest_Å": 2.71, "mean_Å": 3.05}}, "charge_e": 1.24, "volume_Å³": 14.1, "moment_μB": 0.0}, "at_the_start": {"neighbours": {"N": {"count": 4, "shortest_Å": 1.86, "mean_Å": 2.0}, "Si": {"count": 1, "shortest_Å": 2.91, "mean_Å": 2.91}, "W": {"count": 7, "shortest_Å": 2.73, "mean_Å": 3.19}}, "charge_e": 1.45, "volume_Å³": 13.9, "moment_μB": 0.0, "atoms_near": "N -1.85 0.17 0.17; N 0.17 -1.93 -0.02; N 0.29 1.48 -1.43; N 1.65 1.05 0.82; W -0.04 -1.90 -1.96; W 0.77 -0.27 2.73; Si 2.82 0.58 -0.43; N -1.32 -0.57 -2.65; N -1.34 0.09 2.74; W -1.36 1.42 -2.53; W 1.72 0.54 -2.72; N 2.17 -1.69 1.84; W -2.86 -1.03 -1.45; W 0.60 -2.90 1.73; Si 1.72 2.76 1.22; W -2.99 0.94 1.55"}, "at_the_top": {"neighbours": {"N": {"count": 3, "shortest_Å": 1.83, "mean_Å": 1.94}, "W": {"count": 5, "shortest_Å": 2.7, "mean_Å": 2.92}}, "charge_e": 1.25, "volume_Å³": 15.7, "moment_μB": 0.6, "cell's_moment_μB": 0.6, "moment's_size_in_each_method_μB": {"r²SCAN": 0.6, "PBEsol": 0.0, "RPBE": 0.3}, "atoms_near": "N 0.70 -1.55 -0.67; N -1.10 1.21 -1.07; N -0.51 0.78 1.80; W 1.75 0.33 2.03; N 2.24 1.56 0.14; W -2.30 1.52 0.58; W 1.30 -2.34 1.15; N -2.23 -1.88 -0.88; W 0.57 -1.48 -2.64; W -2.18 -0.44 -2.16; N -1.02 -2.78 1.54; N 2.97 -1.26 1.13; N -0.63 -0.09 -3.42"}, "moving_most_across_the_top": "the guest", "at_the_end": {"neighbours": {"N": {"count": 5, "shortest_Å": 2.06, "mean_Å": 2.11}, "W": {"count": 8, "shortest_Å": 2.62, "mean_Å": 2.96}}, "charge_e": 1.17, "volume_Å³": 14.0, "moment_μB": 0.0}, "jump_Å": 2.63, "neighbours_left_behind": 6, "other_atoms_that_moved_over_1_Å": [], "band": [[0.0, 0.0], [0.1, 0.09], [0.2, 0.6], [0.5, 0.74], [0.8, 1.03], [1.1, 1.12], [1.6, 0.8], [2.1, 0.2], [2.4, -0.25], [2.5, -0.35], [2.6, -0.54]], "moved_with_spin": false, "rise_in_the_cell's_pressure_from_start_to_top_GPa": 0.61, "estimated_change_at_a_relaxed_volume_eV": {"barrier": -0.01}}}, {"hop": 3, "cell": 2, "between_sites_of": "W", "no_binding": "Beside the vacancy the guest led to an arrangement that is lower for the host's own atom too, and that gain would count as binding.", "barrier_eV": {"PBEsol": 2.22}, "end_over_start_eV": {"r²SCAN": 0.19, "PBEsol": 0.11, "RPBE": 0.44}, "substitution_energy_eV": {"r²SCAN": 0.38, "PBEsol": 0.41, "RPBE": 0.39}, "log10_of_the_hop's_rate_per_s": {"100 °C": {"r²SCAN": -17.6, "PBEsol": -17.0, "RPBE": -17.7, "spread": 0.7}, "400 °C": {"r²SCAN": -3.8, "PBEsol": -3.4, "RPBE": -3.8, "spread": 0.4}}, "in_r²SCAN": {"with_no_vacancy": {"distance_from_the_site_Å": 0.1, "neighbours": {"N": {"count": 4, "shortest_Å": 2.0, "mean_Å": 2.18}, "Si": {"count": 2, "shortest_Å": 2.53, "mean_Å": 2.62}, "W": {"count": 7, "shortest_Å": 2.69, "mean_Å": 2.98}}, "charge_e": null, "moment_μB": 0.0, "cell's_moment_μB": 0.5}, "at_the_start": {"neighbours": {"N": {"count": 4, "shortest_Å": 1.97, "mean_Å": 2.18}, "Si": {"count": 2, "shortest_Å": 2.43, "mean_Å": 2.57}, "W": {"count": 5, "shortest_Å": 2.77, "mean_Å": 2.97}}, "charge_e": null, "moment_μB": 0.0, "cell's_moment_μB": 0.7}, "at_the_top": {"neighbours": {"N": {"count": 3, "shortest_Å": 1.96, "mean_Å": 2.17}, "Si": {"count": 1, "shortest_Å": 2.34, "mean_Å": 2.34}, "W": {"count": 7, "shortest_Å": 2.75, "mean_Å": 3.07}}, "charge_e": 0.31, "volume_Å³": 19.0, "moment_μB": 0.0, "atoms_near": "N 1.36 0.91 1.09; N 0.79 -1.82 -0.08; Si -1.74 1.41 -0.66; N -0.82 0.76 2.29; W 1.64 2.16 -0.45; W 2.59 -0.64 0.84; W -2.70 -1.04 -0.18; W 0.17 2.34 1.80; W -0.10 2.00 -2.49; W 2.11 -2.17 -1.58; N -0.16 0.31 -3.42; W -2.69 1.22 1.84; N -0.31 -2.34 -2.63"}, "moving_most_across_the_top": "the guest", "at_the_end": {"neighbours": {"N": {"count": 4, "shortest_Å": 2.05, "mean_Å": 2.08}, "Si": {"count": 1, "shortest_Å": 2.77, "mean_Å": 2.77}, "W": {"count": 7, "shortest_Å": 2.61, "mean_Å": 3.04}}, "charge_e": 0.98, "volume_Å³": 16.2, "moment_μB": 0.0}, "jump_Å": 2.36, "neighbours_left_behind": 6, "other_atoms_that_moved_over_1_Å": [], "band": [[0.0, 0.0], [0.0, 0.11], [0.3, 0.48], [0.5], [0.6, 1.23], [1.1, 2.24], [1.9, 1.11], [2.4, 0.17]], "moved_with_spin": false, "rise_in_the_cell's_pressure_from_start_to_top_GPa": -0.55, "estimated_change_at_a_relaxed_volume_eV": {"barrier": 0.0}}}, {"hop": 4, "cell": 3, "between_sites_of": "W", "doubts": ["Some of these results are doubtful; see the notes after them."], "barrier_eV": {"r²SCAN": 2.13, "PBEsol": 2.25, "RPBE": 2.13}, "end_over_start_eV": {"r²SCAN": 0.18, "PBEsol": 0.24, "RPBE": 0.35}, "substitution_energy_eV": {"r²SCAN": 0.01, "PBEsol": 0.1, "RPBE": 0.05}, "activation_over_the_host's_own_atom_eV": {"r²SCAN": 1.33, "PBEsol": 1.32, "RPBE": 1.3}, "log10_of_the_hop's_rate_per_s": {"100 °C": {"r²SCAN": -15.8, "PBEsol": -17.5, "RPBE": -15.8, "spread": 1.7}, "400 °C": {"r²SCAN": -2.8, "PBEsol": -3.7, "RPBE": -2.8, "spread": 0.9}}, "host_settled_by_eV": {"r²SCAN": 0.08}, "in_r²SCAN": {"with_no_vacancy": {"distance_from_the_site_Å": 0.3, "neighbours": {"N": {"count": 3, "shortest_Å": 1.99, "mean_Å": 2.09}, "Si": {"count": 1, "shortest_Å": 2.46, "mean_Å": 2.46}, "W": {"count": 5, "shortest_Å": 2.61, "mean_Å": 2.75}}, "charge_e": 0.42, "volume_Å³": 16.6, "moment_μB": 0.0}, "at_the_start": {"neighbours": {"N": {"count": 4, "shortest_Å": 1.99, "mean_Å": 2.01}, "Si": {"count": 2, "shortest_Å": 2.78, "mean_Å": 2.85}, "W": {"count": 4, "shortest_Å": 2.74, "mean_Å": 2.85}}, "charge_e": 1.3, "volume_Å³": 13.7, "moment_μB": 0.0, "cell's_moment_μB": 0.3}, "at_the_top": {"neighbours": {"N": {"count": 4, "shortest_Å": 1.9, "mean_Å": 2.01}, "Si": {"count": 1, "shortest_Å": 2.8, "mean_Å": 2.8}, "W": {"count": 2, "shortest_Å": 2.85, "mean_Å": 2.87}}, "charge_e": 1.65, "volume_Å³": 15.5, "moment_μB": 1.1, "cell's_moment_μB": 1.0, "moment's_size_in_each_method_μB": {"r²SCAN": 1.1, "PBEsol": 0.0, "RPBE": 0.7}}, "moving_most_across_the_top": "the guest", "at_the_end": {"neighbours": {"N": {"count": 5, "shortest_Å": 1.92, "mean_Å": 2.01}, "Si": {"count": 1, "shortest_Å": 2.75, "mean_Å": 2.75}, "W": {"count": 3, "shortest_Å": 2.87, "mean_Å": 3.02}}, "charge_e": 1.78, "volume_Å³": 13.3, "moment_μB": 0.3, "cell's_moment_μB": 0.2, "moment's_size_in_each_method_μB": {"r²SCAN": 0.3, "PBEsol": 0.0, "RPBE": 0.0}}, "jump_Å": 2.11, "neighbours_left_behind": 5, "other_atoms_that_moved_over_1_Å": [], "band": [[0.0, 0.0], [0.2, 0.38], [0.6, 1.31], [1.2, 2.27], [1.7, 1.82], [2.1, 0.45], [2.1, 0.26]], "moved_with_spin": false, "rise_in_the_cell's_pressure_from_start_to_top_GPa": 0.95, "estimated_change_at_a_relaxed_volume_eV": {"barrier": 0.02}}, "notes_on_the_results": {"doubts": ["The single points' electronic states put r²SCAN's barrier about 0.1 eV lower than those in which the atoms were moved."]}}], "run_times": ["r²SCAN relaxations and elastic bands in our DFT code, for a hop into a vacancy, 4 runs (111 atoms): 37 to 59 s each on one H200.", "searches for lower electronic states, and single points in r²SCAN, PBEsol and RPBE, in our DFT code, 6 runs (111 to 112 atoms): 36 to 115 s each on one H200.", "a search for paths on the learned potential PET-MAD-S 1.6, 4 runs (111 atoms): 432 to 567 s each on 4 vCPUs (Intel Xeon).", "r²SCAN relaxations and elastic bands in our DFT code, for a hop into a vacancy, 4 runs (111 atoms): 28 to 64 s each on one H100.", "searches for lower electronic states, and single points in r²SCAN, PBEsol and RPBE, in our DFT code, 10 runs (111 to 112 atoms): 30 to 112 s each on one H100.", "r²SCAN relaxations in our DFT code, of a guest on the host's site, 4 runs (112 atoms): 107 to 132 s each on 8 vCPUs (AMD EPYC 9755).", "r²SCAN relaxation of an element's crystal in our DFT code, 2 runs (1 to 2 atoms): 9 to 13 s each on 8 vCPUs (AMD EPYC).", "PBEsol relaxation of an element's crystal in our DFT code, 2 runs (1 to 2 atoms): 7 to 9 s each on 8 vCPUs (AMD EPYC).", "RPBE relaxation of an element's crystal in our DFT code, 2 runs (1 to 2 atoms): 8 to 10 s each on 8 vCPUs (AMD EPYC)."]}